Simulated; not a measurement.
{"formula": "Rb2KNpF8", "space_group": "I-4m2", "property": "refractive index and optical absorption", "method": {"name": "r²SCAN by independent particles, moved to HSE06's gap, without excitons, local fields, phonons or spin–orbit coupling", "program": "dft", "known_error": "We have no test on magnets, and in our tests on 54 other crystals with direct gaps over 1.2 eV, it missed the refractive index measured below the gap by 3% on average."}, "notes": ["Spin–orbit coupling, which is left out, splits a partly filled f shell, and may change the gap and this spectrum markedly.", "The onsets share the error of HSE06's gap. We have no test on such magnets, and in our tests on four magnetic dioxides of actinides HSE06 missed the measured gap by 0.3 eV on average.", "Coordinates of k are in the reciprocal axes of the conventional cell.", "The remaining notes are on the crystal's structure and ground state.", "A partly filled 5f shell has several states in r²SCAN, and a calculation can end in one that is up to 0.1 eV per atom above the lowest, with another gap and another ranking of the magnetic orders.", "The ground state's moments on neptunium are the spins alone, without the orbital moments that spin–orbit coupling brings. The real moments on neptunium, and their order, may be quite different, or they may vanish.", "r²SCAN puts the filled 5f levels of neptunium too high and the empty ones too low, so the real gap may be much wider than r²SCAN's, as it was by 1.5 to 2 eV in our tests of three dioxides.", "r²SCAN can choose the wrong magnetic order, or give one to a crystal that really has none."], "caution": "Some of these results are doubtful; see the notes after them.", "values": {"refractive_index_at_long_wavelengths": 1.5, "electronic_permittivity": 2.24, "refractive_index_at_589_nm": 1.51, "birefringence_at_long_wavelengths": 0.007, "birefringence_at_589_nm": 0.008, "abbe_number": 49, "onset_of_direct_absorption_at_1_per_μm_eV": 5.26, "onset_above_band_gap_eV": 1.88, "onset_of_direct_absorption_at_10_per_μm_eV": 5.65, "direct_absorption_at_589_nm_per_μm": 0, "efficiency_of_an_ideal_solar_cell_0.5_μm_thick_by_direct_absorption_percent": 0.2}, "structure": {"cell": {"a": 6.121, "c": 11.806}, "sites": [["Rb", "2a", 0, 0, 0], ["Rb", "2c", 0, 0.5, 0.25], ["K", "2b", 0, 0, 0.5], ["Np", "2d", 0, 0.5, 0.75], ["F", "16j", 0.2039, 0.2914, 0.6424]], "relaxed_in": "r²SCAN", "starting_structure": "a calculated one from the Alexandria database"}, "ground_state": {"method": "r²SCAN", "program": "dft", "energy_above_hull_meV_per_atom": 3, "magnetic_order": "ferromagnetic", "kind_of_order_is_decided_in_this_method": false}, "notes_on_the_results": {"notes": ["Every transition is moved up by 2.46 eV, which makes the least direct gap 3.39 eV, as in HSE06. That is also its band gap, to within 0.02 eV.", "The transition across r²SCAN's least direct gap, at a point near k = (0.35, 0, 1), is forbidden or nearly so: its Kane energy 2|p|²/m is under 0.01 eV. No transition at that point up to 3.0 eV higher has a mean Kane energy of 1 eV.", "Direct absorption that is under 1 per μm, but can still matter in a thick piece, begins at the least direct gap of 3.39 eV.", "Some polarisation reaches 1 per μm at 5.26 eV, and at 5.63 eV all of them do, a spread of 0.37 eV. In between, the strongest absorption falls back to 0.60 per μm, at 5.52 eV.", "Up to 10 eV, the mean ε₂, smoothed by 0.1 eV, has 7 peaks, of which the lowest in energy and the most prominent are 1.1 at 5.7 eV, 1.5 at 7.1 eV, 1.5 at 8.7 eV and 2.6 at 9.8 eV.", "The shift exceeds the gap that it corrects, so the strength of the absorption near the edge is uncertain. Where that absorption is strong, the index is uncertain too, even at long wavelengths. In a magnet one shift for all transitions is crude, and those within an ion's own shell, which colour many such crystals, are missing. Its magnetic order, with its orbitals, has less symmetry than the given structure, and so adds to any difference between polarisations. Domains, or warmth, would average that part out. With Np, spin–orbit coupling could lower the edge by anything from almost nothing to about 1.2 eV, and no value from this spectrum is corrected for that. If p, d or f levels of Np form a band edge, spin–orbit coupling mixes them, which can brighten a weak or forbidden transition, though not one that parity forbids, and can shrink the spread between polarisations. r²SCAN misplaces the f levels of Np, so the transitions from or to them are unreliable.", "The order of its spins splits polarisations that the given structure makes alike, so the spread of the onsets is unsure, and the birefringence may owe something to that order.", "The remaining notes are on the crystal's structure and ground state.", "The magnetic order is undecided, since the lowest states are too close to rank with confidence."]}, "run_times": {"this_property": ["HSE06 single point with band energies, 2 runs (12 atoms, 32 k-points, bands at 6 k-points, spin-polarised): 85 s to 4.9 min each on 16 vCPUs.", "PBEsol+U single point, 2 runs (12 atoms, 16 k-points, spin-polarised): 15 to 19 s each on 4 vCPUs (Intel Xeon).", "PBEsol+U search for the lowest filling of the orbitals (12 atoms, 16 k-points, spin-polarised, light settings): 31 s on 4 vCPUs (Intel Xeon).", "r²SCAN single point with independent-particle optics, 2 runs (12 atoms, 200 k-points, spin-polarised): 82 s (1 k-point for the optics, 29 empty bands) and 3.9 min (56 empty bands, k·p interpolation between the k-points) on 16 vCPUs (Intel Xeon).", "Together these used 3.2 vCPU-hours."]}}